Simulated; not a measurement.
{"formula": "Sr2Pt3O8", "space_group": "C2/m", "property": "refractive index and optical absorption", "method": {"name": "r²SCAN by independent particles, moved to HSE06's gap, without excitons, local fields, phonons or spin–orbit coupling", "program": "dft", "known_error": "In our tests on 54 crystals with direct gaps over 1.2 eV, it missed the refractive index measured below the gap by 3% on average, while Abbe numbers were about a quarter too high, and absorption near the edge was often only half the measured."}, "notes": ["If p, d or f levels of Pt form a band edge, spin–orbit coupling mixes them, which can brighten a weak or forbidden transition, though not one that parity forbids, and can shrink the spread between polarisations.", "If this gap lies between the filled and the empty d levels of Pt, excitations within that shell can absorb light far below it.", "The onsets share the error of HSE06's gap. We have no test on such crystals, and in our tests on nine compounds of Pd, Pt or Ir without moments, none an oxide, fluoride or chloride, HSE06 missed the measured gap by 0.3 eV on average, either way.", "Coordinates of k are in the reciprocal axes of the conventional cell.", "The remaining notes are on the crystal's structure and ground state.", "In our tests on compounds of Rh, Ir, Pd, Pt or Au with oxygen or a halogen, the gap in r²SCAN was typically 30 to 50% narrower than HSE06's, which may itself be too wide."], "caution": "Some of these results are doubtful; see the notes after them.", "values": {"refractive_index_at_long_wavelengths": 2.22, "electronic_permittivity": 4.91, "refractive_index_at_589_nm": 2.3, "refractive_index_at_589_nm_by_polarisation": {"perpendicular to the bc plane": 2.13, "along c": 2.38, "along b": 2.39}, "birefringence_at_long_wavelengths": 0.229, "birefringence_at_589_nm": 0.258, "abbe_number": 17, "onset_of_direct_absorption_at_1_per_μm_eV": 3.02, "onset_above_band_gap_eV": 0.18, "onset_of_direct_absorption_at_10_per_μm_eV": 4.07, "direct_absorption_at_589_nm_per_μm": 0, "efficiency_of_an_ideal_solar_cell_0.5_μm_thick_by_direct_absorption_percent": 4.0}, "structure": {"cell": {"a": 11.575, "b": 6.306, "c": 5.37, "beta": 110.24}, "sites": [["Sr", "4i", 0.2802, 0, 0.8361], ["Pt", "2a", 0, 0, 0], ["Pt", "4h", 0, 0.2529, 0.5], ["O", "4i", 0.091, 0, 0.4016], ["O", "4i", 0.4031, 0, 0.5545], ["O", "8j", 0.1007, 0.2217, 0.8909]], "relaxed_in": "r²SCAN", "starting_structure": "a calculated one from the Alexandria database"}, "ground_state": {"method": "r²SCAN", "program": "dft", "energy_above_hull_meV_per_atom": 0, "magnetic_order": "none"}, "notes_on_the_results": {"notes": ["Every transition is moved up by 1.40 eV, which makes the least direct gap 2.93 eV, as in HSE06. The band gap in HSE06 is 2.84 eV, and without phonons nothing is absorbed between the two.", "The transition across r²SCAN's least direct gap, at a point near k = (0, 0.33, 0.5), is weak: its Kane energy 2|p|²/m is 0.02 eV, as a mean over polarisations. No transition at that point up to 3.0 eV higher has a mean Kane energy of 1 eV.", "Some polarisation reaches 1 per μm at 2.96 eV, and at 3.32 eV all of them do, a spread of 0.37 eV. The first polarisation lies along b and the last along b, 0° apart.", "Up to 10 eV, the mean ε₂, smoothed, has peaks of 0.82 at 3.5 eV, 7.6 at 6.9 eV and 5.5 at 8.2 eV.", "Sunlight (AM1.5G) offers 2.8 mA/cm² above the band gap of 2.84 eV, of which a film 500 nm thick on a mirror, with no reflection at its front, absorbs 1.7 by direct transitions. With only the radiative loss of a perfect absorber with that gap, a film's efficiency would be 4.0%.", "Spin–orbit coupling, which is left out, widens the least direct gap by 0.06 eV, and may move the onsets by as much."]}, "run_times": {"this_property": ["HSE06 single point with band energies (13 atoms, 105 k-points, bands at 7 k-points): 35 s on 16 vCPUs (AMD EPYC).", "r²SCAN single point with independent-particle optics, 2 runs (13 atoms, 100 k-points): 24 s (1 k-point for the optics, 45 empty bands) and 4.0 min (65 empty bands) on 4 vCPUs (AMD EPYC).", "Together these used 27 vCPU-minutes."]}}